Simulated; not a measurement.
{"formula": "RhPt4", "space_group": "I4/m", "property": "plasma frequency and Fermi velocity", "method": {"name": "r²SCAN", "program": "The DFT code and BoltzTraP2 26.3.1", "known_error": "In our tests on 28 metals, its plasma frequencies missed the measured ones by 13% in the median and were mostly too high, most of all in the magnets Fe and FeSn, at 1.7 and 2.6 times the measured."}, "notes": ["The sums over the Fermi surface are at 300 K, without spin–orbit coupling. The plasma frequency is Drude's, unscreened. All electrons are taken to have one mean free path λ, which isn't calculated. Correlations that make electrons heavier are left out.", "These are the figures of the magnetic order that is given, and can change much with that order.", "The remaining notes are on the crystal's structure and ground state.", "The magnetic orders were compared without spin–orbit coupling, which is strong on Rh, and can change which is lowest.", "r²SCAN can give a metal moments that are too large, or that the real one lacks, and can choose the wrong order."], "caution": "Some of these results are doubtful; see the notes after them.", "values": {"plasma_frequency_eV": 7.08, "rms_fermi_velocity_1e5_m_per_s": 4.82, "resistivity_times_mean_free_path_1e-16_ohm_m2": 5.47, "lowest_plasma_frequency_eV": 7.06, "highest_plasma_frequency_eV": 7.09, "resistivity_times_mean_free_path_along_best_axis_1e-16_ohm_m2": 5.46, "resistivity_times_mean_free_path_along_worst_axis_1e-16_ohm_m2": 5.49, "spin_polarisation_of_current_percent": 0}, "structure": {"cell": {"a": 6.2, "c": 3.917}, "sites": [["Rh", "2a", 0, 0, 0], ["Pt", "8h", 0.2011, 0.3985, 0]], "relaxed_in": "r²SCAN", "starting_structure": "a calculated one from the Alexandria database"}, "ground_state": {"method": "r²SCAN", "program": "dft", "energy_above_hull_meV_per_atom": 0, "magnetic_order": "ferromagnetic"}, "notes_on_the_results": {"notes": ["The plasma frequency is 7.09 eV in the ab plane and 7.06 along c, with a root mean square of 7.08.", "The resistivity times λ is 5.46 × 10⁻¹⁶ Ω m² in the ab plane and 5.49 along c, with a harmonic mean of 5.47.", "The mean plasma frequency is 5.01 eV for the majority spin and 5.01 eV for the minority spin, which add in squares. In these sums the two spins have 0.66 and 0.58 states per eV and atom, with root-mean-square velocities of 4.68 and 4.98 × 10⁵ m/s. With one relaxation time, the current's spin polarisation is 0%.", "These figures aren't quite converged: between the two densest k-meshes that were used, the lowest, the middle and the highest plasma frequency differ by 0.31, 0.30 and 0.30 eV, and their root mean square by 4%.", "A check of the slopes at some points suggests that the interpolation makes the plasma frequency about 5% too low."]}, "run_times": {"this_property": ["r²SCAN single point with band energies, 28 runs (5 atoms, 1,215 k-points, spin-polarised): from 14 s (bands at 671 k-points) to 29 s (bands at 320 k-points) on 16 vCPUs (AMD EPYC), summing to 9.2 min.", "BoltzTraP2, band interpolation and Boltzmann transport, 4 runs (5 atoms, 20 bands): from 26 s (168 irreducible k-points) to 1.8 min (3,162 irreducible k-points) on 4 vCPUs, summing to 3.6 min.", "BoltzTraP2, band interpolation and Boltzmann transport (5 atoms, 20 bands, 10,052 irreducible k-points): 7.2 min on 32 vCPUs (AMD EPYC).", "Together these used 6.5 vCPU-hours."]}}